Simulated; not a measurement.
{"formula": "AgBiMo4O14", "space_group": "I4", "property": "electronic permittivity and Born charges", "method": {"name": "HSE06 perturbation theory, with the ions held, on the structure from r²SCAN", "program": "dft", "known_error": "In our tests of HSE06 on 19 crystals without moments, the electronic permittivity was typically 2% from the measured one, and at worst 35% too low."}, "notes": ["The indices and the reflectance, at normal incidence, hold well below the gap and above the vibrations, and the polarisability is by Clausius and Mossotti's relation. A single permittivity is a mean over directions, and the single index and the reflectance follow from the mean electronic permittivity. The principal indices are listed lowest first, and the birefringence is their spread.", "Tensors have x along a and y in the plane of a and b, and a Born tensor is that of the atom at its site's listed position, with a row for each direction of the field. An element's sites are numbered in the structure's order.", "The structure's stability wasn't tested in HSE06.", "The values leave out spin–orbit coupling.", "The remaining notes are on the crystal's structure and ground state.", "r²SCAN puts Cu's and Ag's filled d levels too high, so such a compound's gap is typically 0.8 to 1.5 eV too narrow, and can close.", "With spin–orbit coupling a gap in r²SCAN is usually too narrow, so it needn't be nearer the real one than the gap without."], "structure": {"cell": {"a": 8.939, "c": 8.26}, "sites": [["Ag", "2a", 0, 0, 0.0025], ["Bi", "2a", 0, 0, 0.4089], ["Mo", "8c", 0.1226, 0.3333, 0.7178], ["O", "4b", 0, 0.5, 0.1828], ["O", "8c", 0.0656, 0.2449, 0.8917], ["O", "8c", 0.1039, 0.2095, 0.5556], ["O", "8c", 0.1097, 0.8091, 0.2365]], "relaxed_in": "r²SCAN", "starting_structure": "a calculated one from the Open Quantum Materials Database"}, "values": {"electronic_permittivity": 3.7, "refractive_index": 1.92, "principal_refractive_indices": [1.858, 1.955, 1.955], "birefringence": 0.097, "reflectance_below_the_gap": 0.1, "electronic_polarisability_Å3_per_formula_unit": 37.3, "electronic_permittivity_tensor": [[3.82, 0, 0], [0, 3.82, 0], [0, 0, 3.45]], "born_charges_e": [{"site": "Ag", "mean": 1.54, "tensor": [[1.68, 0.1, 0], [-0.1, 1.68, 0], [0, 0, 1.27]]}, {"site": "Bi", "mean": 6.71, "tensor": [[7.09, 0, 0], [0, 7.09, 0], [0, 0, 5.96]]}, {"site": "Mo", "mean": 4.48, "tensor": [[4.68, -0.24, 0.3], [-0.19, 4.84, 0.15], [0.25, 0.35, 3.92]]}, {"site": "O1", "mean": -2.33, "tensor": [[-4.02, -2.57, 0], [-2.62, -2.35, 0], [0, 0, -0.6]]}, {"site": "O2", "mean": -1.23, "tensor": [[-0.8, -0.26, 0.58], [-0.21, -1.14, 0.83], [0.53, 0.69, -1.75]]}, {"site": "O3", "mean": -1.99, "tensor": [[-0.91, -0.59, -0.65], [-0.58, -2.64, -1.92], [-0.53, -1.74, -2.42]]}, {"site": "O4", "mean": -2.16, "tensor": [[-1.36, 1.28, 0.32], [1.24, -3.87, -0.83], [0.41, -0.96, -1.26]]}]}, "ground_state": {"method": "r²SCAN", "program": "dft", "energy_above_hull_meV_per_atom": 45, "magnetic_order": "none"}, "run_times": {"this_property": ["HSE06 single point (20 atoms, 3×3×3 k-mesh): 36 s on 16 vCPUs (AMD EPYC).", "HSE06 DFPT permittivity and Born charges with their ground state (20 atoms, 3×3×3 k-mesh, further k-points of its own for the field's response): 52 s on 32 vCPUs (Intel Xeon).", "Together these used 37 vCPU-minutes."]}}